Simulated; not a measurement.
{"formula": "ScB2", "space_group": "P6/mmm", "property": "barrier to an atom's migration", "of": {"atom": "B", "mechanism": "vacancy", "path": "the easiest"}, "method": {"name": "r²SCAN in a supercell, on paths from nudged elastic bands in the learned potential PET-MAD", "program": "The DFT code, with UPET 0.3.1 and ASE 3.30 for the paths"}, "notes": ["The barrier is the least energy, above the lowest form of one isolated vacancy, at which the hops that were found join into an endless path. The energy to make the vacancy, its binding to other defects, and zero-point motion are left out.", "The supercell has 54 atoms and repeats every 8.9 Å, with the crystal's lattice held. The vacancy is neutral, since the crystal is a metal.", "The potential's own values and the size corrections come from structures that the learned potential PET-MAD relaxed and DFT didn't. The potential was trained on r²SCAN.", "Each energy has its own size correction, for the strain between the defect and its periodic copies, which the potential finds in a cell of 324 atoms.", "Fixed settings of the search for hops, unless a run says otherwise: BFGS relaxes the defect's forms to 0.015 eV/Å or for 150 steps, whichever comes first. A band starts with 5 to 9 images between its ends, and has springs of 1 eV/Å² and the improved tangent. FIRE moves it to 0.3 eV/Å or for 25 steps, and then, with its top image climbing and looser limits for the others, to 0.04 eV/Å or for 80 steps. A band that passes a resting place is split there. A top image that hasn't settled is then moved on its own, by BFGS. A hop is given up if its ends relax to other places, if over 0.12 eV/Å is left on its top image, or if an atom jumps over 2.2 Å between images. In a larger cell BFGS relaxes each form and saddle to 0.01 eV/Å or for 110 steps, with a saddle kept from moving along its band. Any band still running 120 minutes into the search is stopped, and so is any relaxation at 180 minutes.", "Fixed settings of DFT's correction of a hop: it takes up to 10 quasi-Newton steps, which start from the potential's force constants and move no atom over 0.2 Å. They end once the next is predicted to change the energy by under 0.02 eV, or 0.06 after the last that is allowed, and that change is added. A saddle whose first forces reach 0.15 eV/Å (rms) is also tested by a step off it, if any step is left."], "caution": "Some of these results are doubtful; see the notes after them.", "structure": {"cell": {"a": 3.142, "c": 3.526}, "sites": [["Sc", "1a", 0, 0, 0], ["B", "2d", "1/3", "2/3", 0.5]], "relaxed_in": "r²SCAN", "starting_structure": "a measured one from the Crystallography Open Database"}, "values": {"barrier_eV": 2.21, "path_crosses_the_crystal": "in the ab plane", "hops_calculated_in_DFT": [{"between": "two B sites", "length_Å": 1.81, "direction": "along ⟨1 −1 0⟩", "saddle_above_the_lowest_form_eV": 2.21}], "neighbours_of_the_moving_atom": {"at_the_limiting_saddle": "4 B at 2.37 to 2.60 Å and 4 Sc at 2.39 to 2.47 Å", "nearest_other_atom_there": "Sc at 3.17 Å", "nearest_B_there_had_they_not_moved": "2.33 to 2.47 Å", "nearest_B_when_it_is_on_its_lattice_site": "3 at 1.81 Å"}, "size_correction_in_the_barrier_eV": -0.01, "by_the_learned_potential_alone": {"barrier_eV": 2.22, "energies_along_the_limiting_hop_without_size_correction_eV": [0.0, 0.55, 1.68, 2.22, 1.72, 0.57, 0.0], "limiting_hop_bows_by_Å": 0.2}}, "ground_state": {"method": "r²SCAN", "program": "dft", "energy_above_hull_meV_per_atom": 0, "magnetic_order": "none"}, "notes_on_the_results": {"notes": ["On the potential's vacancy and saddle, r²SCAN found forces of 0.18 eV/Å (rms). Relaxing them in r²SCAN moved atoms by up to 0.12 Å. That took 1 step for the vacancy and 1 step for the saddle.", "No barrier is given for all three directions, since the search in the learned potential found no path in all three directions among the hops of up to 6.3 Å that it screened. It dropped 5 of those, for lying over about 5 eV halfway or for sliding to another resting place. Longer hops weren't tried.", "In the supercell the potential has 2.22 eV for the saddle that limits its own easiest path, and on the same structures, with no atom moved, a second potential, PET-OMat, has 2.36 eV.", "The search follows a limited number of forms and hops, and can miss a lower path. Of 6 candidate hops, 1 was followed to a saddle."]}, "run_times": {"this_property": ["The learned potential PET-MAD, relaxations and nudged elastic bands for a vacancy's hops (53 atoms, at least 1 path, minima and saddles relaxed again with 323 atoms): 2.6 min on 16 vCPUs (AMD EPYC).", "The learned potential PET-MAD, finite-difference Hessian to precondition DFT's steps, 2 runs (53 atoms): 31 to 33 s each on 4 vCPUs (Intel Xeon).", "r²SCAN single point, 4 runs (53 atoms, 98 k-points): 19 to 43 s each on 16 vCPUs (AMD EPYC), summing to 1.8 min.", "Together these used 76 vCPU-minutes."]}}